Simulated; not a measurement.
{"formula": "Ba3SnS4", "space_group": "Pmm2", "property": "spontaneous polarisation and its reversal", "method": {"name": "r²SCAN+rVV10, by the Berry phase along a path from a relaxed non-polar structure, at 0 K", "program": "The DFT code, with our own scripts for that structure, the path, the branch and the barrier", "known_error": "In our tests on 22 ferroelectric phases, the polarisation at 0 K was typically 28% from the one measured at finite temperature and usually too high, by half or more in all five with barriers under 5 meV per atom. At worst it was 6.6 times the measured one in SrBi₂Ta₂O₉ and 3.5 times in Sn₂P₂S₆, or 1.9 and 2.3 times other published values, which we took up only after seeing those misses. No measurement tests the barrier or the field."}, "notes": ["The polarisation is the change from the reference, a non-polar structure halfway to the reversed crystal, on the one branch that the Berry phase follows over 6 points of a path from there to the crystal, which are interpolated and not relaxed. It is the charge that this route carries, and one that moves other atoms, or turns whole molecules, can give another size or the opposite sign.", "The reference was relaxed with its symmetry held, and is given with its own axes, origin and order of sites.", "The shifts of the crystal's sites run from the reference to the crystal, and are measured from the mean of the S atoms.", "The reference is the top of the path. Another route could be easier.", "The ideal field comes from the path's steepest slope of the energy against the polarisation, with the whole crystal turning over at once. Real crystals switch at far lower fields, by moving the walls between domains, if they don't break down first.", "References were sought only in the crystal's primitive cell. An antipolar order that needs a larger cell wasn't tried, and could lie far lower, even below the crystal.", "Where a cation has a lone pair, as Pb, Bi and Sn can, r²SCAN can greatly overstate the polar distortion, as it did in PbTiO₃ and Sn₂P₂S₆.", "The values leave out spin–orbit coupling."], "caution": "The crystal's structure or ground state is in some doubt; see the notes after the results.", "structure": {"cell": {"a": 4.433, "b": 12.254, "c": 4.528}, "sites": [["Ba", "1a", 0, 0, 0], ["Ba", "2h", 0.5, 0.2626, 0.5027], ["Sn", "1b", 0, 0.5, 0.9447], ["S", "1c", 0.5, 0, 0.4981], ["S", "1d", 0.5, 0.5, 0.2713], ["S", "2g", 0, 0.2591, 1.0041]], "relaxed_in": "r²SCAN+rVV10", "starting_structure": "a calculated one from the Open Quantum Materials Database"}, "values": {"spontaneous_polarisation_μC_per_cm2": 19.1, "switching_barrier_upper_bound_meV_per_atom": 32.8, "polar_well_depth_upper_bound_meV_per_atom": 32.8, "ideal_switching_field_upper_bound_MV_per_cm": 15.0, "its_components_along_the_axes_μC_per_cm2": {"c": 19.1}, "quanta_between_branches_μC_per_cm2": {"c": 29.5}, "shifts_along_the_polarisation_Å": {"Ba1": 0.25, "Ba2": 0.26, "Sn": 0.0, "S1": 0.24, "S2": -0.78, "S3": 0.27}, "reference_band_gap_eV": 1.1, "reference_energy_above_the_crystal_meV_per_atom": 32.8, "reference_structure": {"space_group": "P4/mmm", "cell": {"a": 4.436, "c": 12.5}, "sites": [["Ba", "1a", 0, 0, 0], ["Ba", "2h", 0.5, 0.5, 0.2576], ["Sn", "1b", 0, 0, 0.5], ["S", "1c", 0.5, 0.5, 0], ["S", "1d", 0.5, 0.5, 0.5], ["S", "2g", 0, 0, 0.2601]]}}, "ground_state": {"method": "r²SCAN+rVV10", "program": "dft", "energy_above_hull_meV_per_atom": 53, "magnetic_order": "none"}, "notes_on_the_results": {"notes": ["The path has a gap at every point that was calculated.", "The remaining notes are on the crystal's structure and ground state.", "Learned potentials relaxed some other structures of this formula and put them higher, and DFT didn't calculate them, so one may still be lower.", "At its size, the gap in r²SCAN+rVV10 is typically 20 to 40% too narrow, by our tests, and can be under half the real one."]}, "run_times": {"this_property": ["r²SCAN+rVV10 relaxation, 2 runs (8 atoms): 11 s (80 k-points, 7 steps) and 11 s (144 k-points, 4 steps) on 16 vCPUs.", "r²SCAN+rVV10 single point with band energies, 2 runs (8 atoms, 36 k-points): 7 s (bands at 14 k-points) and 11 s (bands at 39 k-points) on 4 vCPUs (AMD EPYC).", "r²SCAN+rVV10 single point with Berry-phase polarisation (8 atoms, 400 k-points): 18 s on 4 vCPUs (AMD EPYC).", "r²SCAN+rVV10 single point with Berry-phase polarisation, 5 runs (8 atoms, 400 k-points): 11 to 15 s each on 16 vCPUs (AMD EPYC), summing to 66 s.", "Together these used 26 vCPU-minutes."]}}